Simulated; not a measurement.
{"subject": "Diffusion of one Mo adatom on Ir(111) with a quarter monolayer of S", "series": ["Adatoms on Ir(111) with a quarter monolayer of S, in which the adatom changes", "Mo adatoms on Ir(111), with a quarter monolayer of an adsorbate, in which the adsorbate changes"], "substrate": "The cell has Ir₆₄S₄ and one adatom, in 10.84 × 10.84 Å at 60°, and is 23.7 Å high. It was cut from the fcc crystal (a = 3.834 Å in r²SCAN+rVV10), with close-packed rows along x, and its lowest 32 atoms are held. The added element's arrangement is a chosen model, p(2×2) and begun in the fcc hollows, and wasn't compared with others, such as mixed, clustered or misfitted ones. The clean slab was relaxed in each semilocal method, also from one random shake, which found nothing lower by over 0.02 eV. The lowest site's slab was also relaxed without its adatom. It ended under that clean slab, by 0.07 eV in r²SCAN+rVV10 (with atoms moved by up to 1.6 Å), 0.07 eV in PBEsol (with atoms moved by up to 1.6 Å) and 0.06 eV in RPBE (with atoms moved by up to 1.6 Å). So there adsorption energies count from that reconstructed layer, which this cell's size may select, and whose arrangement the site may or may not share. The clean surface's other values, the changes from it and the names of places are of the first structure. No other reconstruction was tried, whatever the real face does.", "method": {"r²SCAN+rVV10": "Plane-wave PAW in the DFT code, with a cutoff of 570 eV (the middle of a smooth one), 3 × 3 k-points centred on Γ, Gaussian smearing of 0.15 eV extrapolated to zero, and a dipole correction. Spin is collinear, with a free moment. Each site and saddle is converged to 0.03 eV/Å on DFT's own forces, and each saddle's DFT curvature along its path is negative or nearly zero, unless a doubt says otherwise. Forces had an SCF tolerance of 1e-6 eV an atom, which is looser than the default. Each energy had the default, and the program's search for lower electronic states.", "PBEsol": "Converged in the same way at its own lattice constant (-0.1%), with a cutoff of 420 eV. Its points began at r²SCAN+rVV10's, and it had no search of its own for other sites or paths.", "RPBE": "Converged in the same way at its own lattice constant (+1.4%), with a cutoff of 420 eV. Its points began at r²SCAN+rVV10's, and it had no search of its own for other sites or paths.", "search": "The learned potential PET-MAD-S v1.6.0 and then PET-OMAD-S v1.0.0, corrected to this case's 227 r²SCAN+rVV10 points, proposed the structures. From 10 unlike places it found 36 sites and traced 204 paths between sites. Exchange with the surface's atoms isn't covered. Every energy here is DFT's, but which sites a saddle joins, and the stability of each point in other directions, rest on that corrected potential.", "left_out": "The energies have no zero-point or thermal part, and no spin–orbit coupling. The cell is neutral, and the surface has no defects but those named."}, "known_errors": ["No measurement on a strained, capped, alloyed or partly covered metal was compared. Against 87 measured barriers on flat faces, mostly of metals, r²SCAN+rVV10's median error is 26% (0.08 eV), more often too high than too low, which misses our mark of 20%. Between cases that share an adatom or a substrate and differ by over 0.1 eV, it has the right order in 169 of 186 pairs, with a mean error of 47% of the mean difference. The measurements have errors too, and those of different laboratories sometimes differ severalfold. On the 67 that all three have, the median errors are 25% in r²SCAN+rVV10, 26% in PBEsol and 19% in RPBE.", "Against 26 measured adsorption energies of metal atoms, nearly all on metals, r²SCAN+rVV10's median error is 26% (0.53 eV; always guessing the measured median gives 15%), and it binds too strongly in 21. That misses our mark of 10%.", "A harder search from other starts, begun on another potential, was made for 24 random cases of this sort. It changed none of 31 barriers by over 0.03 eV, and 2 more had a value in only one of the searches. Rearranged structures are only met by chance, and it met one over 0.1 eV below the usual search's lowest in 1 of those cases. In one its lowest site was 1.6 eV (20%) higher.", "In 15 random cases on flat metals, two more layers with a finer k-mesh and more vacuum changed barriers by a mean of 0.01 eV (2% of their mean size) and at most 0.03 eV, and adsorption energies by a mean of 0.04 eV (1% or less of their mean size) and at most 0.14 eV. In 1 case the larger cell gave no barrier. In one more the two cells' lowest sites were unlike structures, 2.8 eV apart.", "In 11 random cases on flat metals, a wider cell changed barriers by a mean of 0.01 eV (3% of their mean size) and at most 0.07 eV, and adsorption energies by a mean of 0.04 eV (1% of their mean size) and at most 0.11 eV. In one more the two cells' lowest sites were unlike structures, 1.1 eV apart."], "meanings": "An adsorption energy is from the clean slab and the free atom, and is negative where the atom binds. A barrier for hopping is the highest saddle on the lowest route that was found from the adatom's lowest site to a copy of it, less that site's energy. A structure counts as rearranged, and not as a site, if an atom of the slab has left its place, or if the adatom lies over 2 Å below where it would touch the slab from above (by covalent radii). The capping S isn't counted in that height, so a site may lie between the caps or under them. At a site the S may have moved to the next hollow, but not off the slab.", "doubts": ["Some of these results are doubtful; see the notes after them."], "energies_eV": {"barrier for hopping, in the easiest direction": {"r²SCAN+rVV10": 0.866, "PBEsol": 0.952, "RPBE": 0.911}, "adsorption energy": {"r²SCAN+rVV10": -4.473, "PBEsol": -5.501, "RPBE": -4.232}, "adsorption energy in the rearranged structure": {"r²SCAN+rVV10": -4.544}}, "agreement_between_methods": ["The barrier for hopping spans 0.086 eV among these 3 methods, or 9% of their mean size.", "The adsorption energy spans 1.269 eV among these 3 methods, or 27% of their mean size.", "They agree on the sign of each energy that more than one of them gives."], "routes_in_r²SCAN+rVV10": {"barrier for hopping, in the easiest direction": "Routes of this height span the whole plane. On the corrected potential one of them has 18 moves, of 0.0, 0.6, 0.2, 0.2, 0.1, 0.1, 0.8, 0.2, 0.1, 0.2, 0.8, 0.1, 0.1, 0.2, 0.2, 0.6, 0.0 and 1.8 Å, and advances by (-2.7, -4.7) Å. A move of under 0.3 Å is the surface's own rearrangement, such as a dimer's flip."}, "sites_and_saddles_in_r²SCAN+rVV10": {"lowest site": {"nearest_neighbours_A": "1 Ir at 2.25, 1 S at 2.39, 1 S at 2.47, 1 Ir at 2.53, 1 Ir at 2.63", "height_over_the_clean_slab's_outermost_atom_A": 0.17, "most_displaced_atom_of_the_slab": "S, by 1.94 Å, with its neighbours 1 Ir at 2.32, 1 Ir at 2.37, 1 Mo at 2.39 Å", "adatom's_Bader_charge_e": 1.07, "adatom's_Hirshfeld_moment_muB": 0.0, "change_in_the_work_function_eV": -0.64, "atoms_around_the_adatom_A": "Mo 0.00 0.00 0.00; Ir -0.16 -1.30 -1.83; S -2.38 0.18 0.13; S 2.44 0.38 0.00; Ir 1.22 1.32 -1.78; Ir -1.52 1.26 -1.73; Ir 2.59 -1.14 -1.79; Ir -2.91 -1.12 -1.79; Ir -0.13 3.63 -1.83; Ir -0.16 0.45 -4.05; Ir 1.22 -3.47 -1.88"}, "saddle of the hop": {"energy_over_the_lowest_site_eV": 0.866, "nearest_neighbours_A": "1 Ir at 2.33, 1 S at 2.33, 1 Ir at 2.52", "height_over_the_clean_slab's_outermost_atom_A": 0.27, "most_displaced_atom_of_the_slab": "S, by 2.00 Å, with its neighbours 1 Mo at 2.33, 1 Ir at 2.35, 1 Ir at 2.36 Å", "adatom's_Bader_charge_e": 0.94, "adatom's_Hirshfeld_moment_muB": 1.56, "cell's_moment_muB": 1.56, "change_in_the_work_function_eV": -0.68, "adatom's_rough_share_of_the_motion_along_the_path": 0.8, "atoms_around_the_adatom_A": "Mo 0.00 0.00 0.00; Ir -0.77 -1.04 -1.94; S 1.95 1.28 0.02; Ir 0.63 1.51 -1.92; Ir 1.92 -0.97 -1.94; Ir -2.07 1.40 -1.83; S -3.51 0.60 -0.24; Ir 0.59 -3.27 -1.99; Ir 3.32 1.37 -1.89; Ir -3.51 -0.96 -1.93"}, "other site 1": {"energy_over_the_lowest_site_eV": 0.013, "nearest_neighbours_A": "1 Ir at 2.25, 1 S at 2.40, 1 S at 2.45, 1 Ir at 2.56, 1 Ir at 2.60", "height_over_the_clean_slab's_outermost_atom_A": 0.17, "most_displaced_atom_of_the_slab": "S, by 1.86 Å, with its neighbours 1 Ir at 2.33, 1 Ir at 2.36, 1 Mo at 2.40 Å", "adatom's_Bader_charge_e": 1.08, "adatom's_Hirshfeld_moment_muB": 0.0, "change_in_the_work_function_eV": -0.66, "atoms_around_the_adatom_A": "Mo 0.00 0.00 0.00; Ir -0.09 -1.32 -1.82; S -2.39 0.20 0.09; S 2.43 0.32 0.03; Ir 1.30 1.29 -1.78; Ir -1.45 1.27 -1.74; Ir 2.67 -1.13 -1.82; Ir -2.83 -1.16 -1.80; Ir -0.05 3.58 -1.91; Ir -0.08 0.42 -4.05; Ir 1.31 -3.51 -1.83"}, "other site 2": {"energy_over_the_lowest_site_eV": 0.024, "nearest_neighbours_A": "1 Ir at 2.25, 1 S at 2.39, 1 S at 2.47, 1 Ir at 2.54, 1 Ir at 2.62", "height_over_the_clean_slab's_outermost_atom_A": 0.16, "most_displaced_atom_of_the_slab": "S, by 1.91 Å, with its neighbours 1 Ir at 2.32, 1 Ir at 2.37, 1 Mo at 2.39 Å", "adatom's_Bader_charge_e": 1.08, "adatom's_Hirshfeld_moment_muB": 0.0, "change_in_the_work_function_eV": -0.65, "atoms_around_the_adatom_A": "Mo 0.00 0.00 0.00; Ir 1.07 0.76 -1.83; S -1.35 1.97 0.12; S 0.90 -2.29 0.02; Ir -0.51 -1.74 -1.78; Ir -1.87 0.65 -1.72; Ir 2.29 -1.69 -1.78; Ir -0.46 3.04 -1.80; Ir -3.19 -1.69 -1.82; Ir -0.45 -0.11 -4.04; Ir 3.67 0.63 -1.88"}, "other site 3": {"energy_over_the_lowest_site_eV": 0.057, "nearest_neighbours_A": "1 Ir at 2.25, 1 S at 2.39, 1 S at 2.47, 1 Ir at 2.53, 1 Ir at 2.63", "height_over_the_clean_slab's_outermost_atom_A": 0.17, "most_displaced_atom_of_the_slab": "S, by 1.94 Å, with its neighbours 1 Ir at 2.32, 1 Ir at 2.37, 1 Mo at 2.39 Å", "adatom's_Bader_charge_e": 1.08, "adatom's_Hirshfeld_moment_muB": 0.0, "change_in_the_work_function_eV": -0.65, "atoms_around_the_adatom_A": "Mo 0.00 0.00 0.00; Ir -0.15 -1.30 -1.83; S -2.38 0.18 0.13; S 2.44 0.37 0.00; Ir 1.23 1.31 -1.78; Ir -1.52 1.26 -1.73; Ir 2.59 -1.14 -1.79; Ir -2.90 -1.08 -1.81; Ir -0.17 3.60 -1.84; Ir -0.15 0.45 -4.05; Ir 1.19 -3.50 -1.89"}, "rearranged structure": {"energy_over_the_lowest_site_eV": -0.072, "nearest_neighbours_A": "1 Ir at 2.25, 2 S at 2.41, 1 Ir at 2.49", "height_over_the_clean_slab's_outermost_atom_A": 0.15, "most_displaced_atom_of_the_slab": "S, by 2.23 Å, with its neighbours 1 Ir at 2.33, 1 Ir at 2.38, 1 Mo at 2.41 Å", "adatom's_Bader_charge_e": 1.11, "adatom's_Hirshfeld_moment_muB": 0.0, "change_in_the_work_function_eV": -0.41, "atoms_around_the_adatom_A": "Mo 0.00 0.00 0.00; Ir 0.63 0.99 -1.93; S 2.38 -0.25 0.21; S -1.39 1.96 0.16; Ir -0.83 -1.54 -1.77; Ir -2.19 0.90 -1.75; Ir 1.92 -1.50 -1.72; Ir 3.23 0.87 -1.75; Ir -0.83 3.26 -1.76; Ir -0.82 0.13 -4.04; Ir 1.90 3.26 -1.81"}}, "clean_surface": {"work_function_eV": {"r²SCAN+rVV10": 5.2, "PBEsol": 5.09, "RPBE": 4.99}}, "free_atom": {"moment_muB": {"r²SCAN+rVV10": 6.0, "PBEsol": 6.0, "RPBE": 6.0}}, "notes_on_the_results": {"doubts": ["The search in r²SCAN+rVV10 stopped at its limit of paths or time, with rival routes untraced, so a barrier may be too high, and the direction that is called the easiest is only the easiest that was found.", "r²SCAN+rVV10 converged on a lower saddle than the one given, which the search's last paths don't include, so it may have missed a lower route.", "The search met a structure in which the atom has gone beneath the surface, or displaced or reacted with its atoms, and which is 0.07 eV lower in r²SCAN+rVV10. So any barriers are those of a metastable adatom, and the barrier to that structure, which wasn't calculated, may be lower.", "In r²SCAN+rVV10 a path between sites that is lower than the hop leads down into a rearranged structure, on the corrected potential. It wasn't counted as a hop, so the atom may well sink or react before it hops, and no rates are given."]}, "run_times": ["r²SCAN+rVV10 relaxation of a bulk metal in the DFT code (1 atoms): 12 s on 8 vCPUs (AMD EPYC).", "r²SCAN+rVV10 relaxation of a clean slab (68 atoms): 721 s on 16 vCPUs (AMD EPYC).", "search for sites and paths on the learned potential PET-MAD-S v1.6.0 (69 atoms): 552 s on 8 vCPUs (AMD EPYC).", "r²SCAN+rVV10 single points that steer the search in the DFT code, 67 runs (69 atoms): 175 to 1,011 s each on 16 vCPUs (AMD EPYC, AMD EPYC 9755, Intel Xeon, Intel Xeon 6975P-C, Intel Xeon Platinum 8375C, Intel Xeon Platinum 8488C).", "search for sites and paths on the learned potential PET-OMAD-S v1.0.0, corrected to the DFT points so far, 2 runs (69 atoms): 217 to 2,054 s each on 8 vCPUs (AMD EPYC).", "r²SCAN+rVV10 points that settle a minimum, and its search for lower states, in the DFT code, 11 runs (69 atoms): 1,126 to 5,353 s each on 16 vCPUs (AMD EPYC, AMD EPYC 9755, Intel Xeon, Intel Xeon 6975P-C).", "search for sites and paths on the learned potential PET-OMAD-S v1.0.0, corrected to the DFT points so far, 12 runs (69 atoms): 2,350 to 6,619 s each on 16 vCPUs (AMD EPYC, Intel Xeon).", "r²SCAN+rVV10 points that settle a saddle, and its search for lower states, in the DFT code, 16 runs (69 atoms): 1,225 to 6,121 s each on 16 vCPUs (AMD EPYC, AMD EPYC 9755, Intel Xeon, Intel Xeon 6975P-C, Intel Xeon Platinum 8488C).", "r²SCAN+rVV10 single point of a clean slab, with the search for lower states, in the DFT code (68 atoms): 1,242 s on 16 vCPUs (Intel Xeon).", "r²SCAN+rVV10 states of a free atom in the DFT code (1 atoms): 34 s on 8 vCPUs (AMD EPYC).", "r²SCAN+rVV10 single points for the adatom's vibrations in the DFT code, 2 runs (69 atoms): 547 to 1,353 s each on 16 vCPUs (AMD EPYC 9755, Intel Xeon 6975P-C).", "PBEsol relaxation of a bulk metal in the DFT code (1 atoms): 8 s on 8 vCPUs (AMD EPYC).", "PBEsol relaxation of a clean slab, 2 runs (68 atoms): 19 to 321 s each on 16 vCPUs (AMD EPYC, Intel Xeon).", "PBEsol single point of a clean slab, with the search for lower states, in the DFT code (68 atoms): 441 s on 16 vCPUs (Intel Xeon 6975P-C).", "PBEsol states of a free atom in the DFT code (1 atoms): 10 s on 8 vCPUs (AMD EPYC).", "PBEsol points that settle a saddle, and its search for lower states, in the DFT code, 2 runs (69 atoms): 571 to 908 s each on 16 vCPUs (AMD EPYC 9755).", "PBEsol points that settle a minimum, and its search for lower states, in the DFT code, 3 runs (69 atoms): 459 to 469 s each on 16 vCPUs (AMD EPYC 9755, Intel Xeon 6975P-C).", "RPBE relaxation of a bulk metal in the DFT code (1 atoms): 9 s on 8 vCPUs (AMD EPYC).", "RPBE relaxation of a clean slab, 2 runs (68 atoms): 25 to 428 s each on 16 vCPUs (AMD EPYC, Intel Xeon 6975P-C).", "RPBE single point of a clean slab, with the search for lower states, in the DFT code (68 atoms): 285 s on 16 vCPUs (Intel Xeon).", "RPBE states of a free atom in the DFT code (1 atoms): 9 s on 8 vCPUs (AMD EPYC).", "RPBE points that settle a saddle, and its search for lower states, in the DFT code, 2 runs (69 atoms): 568 to 616 s each on 16 vCPUs (AMD EPYC 9755, Intel Xeon 6975P-C).", "RPBE points that settle a minimum, and its search for lower states, in the DFT code, 3 runs (69 atoms): 553 to 646 s each on 16 vCPUs (Intel Xeon 6975P-C).", "r²SCAN+rVV10 relaxation of a clean slab (68 atoms): 15 s on one H100.", "r²SCAN+rVV10 single point of a clean slab, with the search for lower states, in the DFT code (68 atoms): 48 s on one H100.", "PBEsol relaxation of a clean slab (68 atoms): 11 s on one H100.", "PBEsol single point of a clean slab, with the search for lower states, in the DFT code (68 atoms): 18 s on one H100.", "RPBE relaxation of a clean slab (68 atoms): 16 s on one H100.", "RPBE single point of a clean slab, with the search for lower states, in the DFT code (68 atoms): 34 s on one H100."]}